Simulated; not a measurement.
{"formula": "Ba2GaSiP", "space_group": "P2_1/m", "property": "refractive index and optical absorption", "method": {"name": "r²SCAN+rVV10 by independent particles, moved to HSE06's gap, without excitons, local fields, phonons or spin–orbit coupling", "program": "dft", "known_error": "In our tests on 54 crystals with direct gaps over 1.2 eV, it missed the refractive index measured below the gap by 3% on average, while Abbe numbers were about a quarter too high, and absorption near the edge was often only half the measured."}, "caution": "Some of these results are doubtful; see the notes after them.", "values": {"refractive_index_at_long_wavelengths": 3.79, "electronic_permittivity": 14.4, "refractive_index_at_589_nm": 3.17, "refractive_index_at_589_nm_by_polarisation": {"along b": 2.9, "along c": 3.06, "perpendicular to the bc plane": 3.63}, "birefringence_at_long_wavelengths": 1.194, "birefringence_at_589_nm": 0.738, "abbe_number": null, "onset_of_direct_absorption_at_1_per_μm_eV": 0.78, "onset_above_band_gap_eV": 0.38, "onset_of_direct_absorption_at_10_per_μm_eV": 0.99, "direct_absorption_at_589_nm_per_μm": 26, "efficiency_of_an_ideal_solar_cell_0.5_μm_thick_by_direct_absorption_percent": 7.8}, "structure": {"cell": {"a": 7.799, "b": 4.313, "c": 9.863, "beta": 107.32}, "sites": [["Ba", "2e", 0.1968, 0.25, 0.4087], ["Ba", "2e", 0.2316, 0.25, 0.9568], ["Ga", "2e", 0.5155, 0.25, 0.7391], ["Si", "2e", 0.6541, 0.25, 0.2982], ["P", "2e", 0.8226, 0.25, 0.8246]], "relaxed_in": "r²SCAN+rVV10", "starting_structure": "a calculated one from the Alexandria database"}, "ground_state": {"method": "r²SCAN+rVV10", "program": "dft", "energy_above_hull_meV_per_atom": 96, "magnetic_order": "none"}, "notes_on_the_results": {"notes": ["Every transition is moved up by 0.30 eV, which makes the least direct gap 0.69 eV, as in HSE06. The band gap in HSE06 is 0.40 eV, and without phonons nothing is absorbed between the two.", "The transition across r²SCAN+rVV10's least direct gap, at Γ, is forbidden or nearly so: its Kane energy 2|p|²/m is under 0.01 eV. The first transition at that point whose mean Kane energy is 1 eV or more lies 1.08 eV higher.", "Some polarisation reaches 1 per μm at 0.77 eV, and at 0.97 eV all of them do, a spread of 0.20 eV. The first polarisation lies along b and the last at 9° from a, 90° apart.", "Up to 8 eV, the mean ε₂, smoothed by 0.1 eV, has peaks of 14 at 1.2 eV and 10 at 2.8 eV.", "Light of 589 nm lies above the direct gap, so the index there is the real part of a complex one, which we haven't tested and which can change fast with the wavelength. The mean index rises by 0.0012 from 656 to 486 nm, for an Abbe number of 1792.6, which doesn't count, since the crystal absorbs at or near those wavelengths.", "Sunlight (AM1.5G) offers 67.0 mA/cm² above the band gap of 0.40 eV, of which a film 500 nm thick on a mirror, with no reflection at its front, absorbs 56.2 by direct transitions. With only the radiative loss of a perfect absorber with that gap, a film's efficiency would be 7.8%.", "The onsets share the error of HSE06's gap. In our tests on 27 semiconductors to which it gave under 1 eV, HSE06 missed the measured gap by 0.2 eV on average.", "The remaining notes are on the crystal's structure and ground state.", "In r²SCAN+rVV10, a gap as narrow as this crystal's is often half the real one, or less."]}, "run_times": {"this_property": ["HSE06 single point with band energies, 4 runs (10 atoms, 48 k-points): from 26 s (bands at 10 k-points) to 32 s (bands at 6 k-points) on 16 vCPUs (AMD EPYC), summing to 1.9 min.", "r²SCAN+rVV10 single point with independent-particle optics, 2 runs (10 atoms, 96 k-points): 39 s (1 k-point for the optics, 34 empty bands) and 32 min (76 empty bands, k·p interpolation between the k-points) on 4 vCPUs (AMD EPYC).", "Together these used 2.7 vCPU-hours."]}}